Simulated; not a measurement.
{"title": "Selective deposition: binding and first reactions of Hacac [acetylacetone (enol)] on bare Co(0001)", "notation": "A star marks what is bound to the surface. acac is acetylacetonato.", "series": [{"series": "Selective deposition: Hacac [acetylacetone (enol)] on each surface", "what_changes": "the surface"}, {"series": "Selective deposition: each inhibitor on bare Co(0001)", "what_changes": "the inhibitor"}], "method": {"slab": "The slab was cut from the bulk crystal, with 4 atomic layers. The lowest 2 are held at the bulk's places. For this record DFT relaxed all but the 32 held atoms of the slab's 64 (Co₆₄), in a periodic cell of 9.85 by 9.85 Å at 120° (0.84 nm²) that is 27.5 Å high.", "dft": "Plane-wave PAW DFT in our DFT code, with a cutoff of 540 eV (around which the plane waves fade out), a 3×3 mesh of k-points shifted from Γ by 0.5 and 0.5 of a step, Gaussian smearing of 0.2 eV and a dipole correction. Each gas is one molecule in a box, at the same cutoff. Structures were converged on r²SCAN+rVV10's own forces, to 0.03 eV/Å unless a doubt says otherwise, by our optimiser, in which a learned potential only chooses the next point. Each energy is then a single point with a search for lower electronic states, magnetic ones included. That search keeps the slab's magnetic order.", "search_for_poses": "Poses of the whole molecule were proposed by the learned potential PET-MAD-S 1.6.0, the learned potential PET-OMat-S 1.0.0 and another learned potential, from 320 starts and by brief heating. DFT relaxed 6 of the lowest. The bound state is the lowest that stayed whole, of those and of the reactions' own starts, and a lower one may exist.", "search_for_reactions": "The sorts of reaction were chosen by rule, from the molecule's groups and the face's sites. Each was searched with the potential PET-MAD (PET-MAD-S 1.6, learned from r²SCAN without spin), with D3(BJ) added, from many docked starts at a few sites of each kind and from the lowest poses, by climbing from half-made bonds and by driving them. DFT followed the likeliest paths of the likeliest sorts, going by their tops and by how firmly their products are held. A product is its own path's, and a lower one may lie at another site. A saddle has a negative curvature in DFT, and was followed down on both sides. No barrier was searched for between the gas, the bound state and a path's own start. A lower path, or another reaction altogether, may exist.", "warnings": "The optimiser's points go through the program's interface for dynamics, which can warn of a trajectory's energy whenever the search jumps to an unrelated structure. A real change of electronic state at a given structure shows against its single point, and is then listed as a doubt.", "states": "All of these are r²SCAN+rVV10's, unless a key names another method. An atom's number is its place in the cell, and a bonded neighbour is any atom within about 1.3 times the sum of the covalent radii, which at a saddle can be a mere contact. Energies count from the surface before the step, with any arriving gas far away. An imaginary wavenumber is from DFT's curvature along a direction that the optimiser's model gave, so its size is a lower limit. Atoms' moments are Hirshfeld's. Where a molecule has no bound empty level, its LUMO is a state of its box. A d band's centre is taken from 10 eV below the Fermi level to 5 eV above. The dipole is the whole cell's, and is positive where its positive end is on top. Lists of vibrations hold the other atoms still, and so can give a smaller imaginary one. Positions are those of the molecule and the atoms that hold it, with the vacuum along +z."}, "known_errors": ["This method's transition states missed our check against measurements: r²SCAN+rVV10 put 18 of 19, mostly of small molecules on silicon and metals, lower against the gas than experiments do, and was off by 0.38 eV on average (76% of their mean size, or 3.7 decades in a rate at 250 °C), and rev-vdW-DF2 by 0.30 eV (59%). A second check judged r²SCAN+rVV10's mean errors by pass marks that we fixed beforehand. Its measurements are mostly of small molecules, and its desorptions mostly of weakly bound ones, near 200 K. The 55 free-energy barriers to desorption from metals were 22% off, mostly too high, which passes, but is no better than guessing one value for all (rev-vdW-DF2 was 30% off, mostly too low, and misses). Without Au and Ag r²SCAN+rVV10's error is 32%, which would miss. The 31 on bare oxides and graphite were 18% off, which passes (rev-vdW-DF2 was 29% off, and misses). The 20 prefactors of desorption were 1.5 decades off, mostly too high, which only just passes, but is no better than guessing one value for all. The 16 free-energy barriers to a first reaction on metals were 26% off, mostly too low, which misses (rev-vdW-DF2 was 26% off, mostly too low, and misses). The 14 free-energy barriers to a layer's decomposition on metals were 51% off, mostly too high, which misses, and is no better than guessing one value for all (rev-vdW-DF2 was 50% off, and misses). The worst was four times too high, in a perfect layer that left its fragments no free site, and 3 more layers gave no value. The 10 chances that a precursor reacts at a collision were 4.2 decades off, too high in 8, which misses, and is no better than guessing one value for all (rev-vdW-DF2 was 4.0 decades off, too high in 8, and misses). About half of those references are our estimates from the dose that saturates a face, whereas the calculation is for its best site. The 12 chances that H₂ or CH₄ reacts at a collision with a metal were 1.6 decades off, too high in 12, which passes (rev-vdW-DF2 was 1.0 decades off, too high in 10, and passes). The 43 full layers' densities were 27% off, which misses. On metals the outcome was right for 42 of 43 molecules that react on heating, and 18 of 27 that leave whole, which misses. Another 5 of its slowest cases hadn't ended. No rate was checked for a precursor of Mo, Ru or Hf, on a native oxide, or for any precursor on a layer.", "In r²SCAN+rVV10, 39 bound states moved by 0.02 eV on average (1% of the binding), and by 0.2 eV at most. The tops of 34 fastest reactions moved by 0.11 eV (11% of the barrier): four were lower by 0.1 to 0.5 eV, and three were higher, the worst by 0.8 and 1.2 eV. Once a slower reaction's top fell by 0.5 eV, which made it the fastest. Both searches share their potentials and their rules for sites, so they can miss the same path.", "Four cases with cobalt's spin, three of them on its oxide, were repeated in VASP as r²SCAN+rVV10 single points. Of their 14 energies, 12 agree within 0.03 eV (by 1% of their mean size, on average). The other two are 0.4 and 1.1 eV higher in VASP (32% and 24%), which kept another spin in the first, and probably another electronic state in the second. Two repeats on the metal didn't finish.", "Outside the rates, energies are electronic ones, extrapolated to no smearing, with no zero-point, thermal or entropy terms and no spin–orbit coupling. They hold for this slab and coverage, and the slab's size wasn't varied for this case.", "The face is one ideal slab, without steps, defects or impurities other than any that its description names, and it carries one such molecule in each cell.", "These are calculated steps on ideal slabs, and no forecast of whether or where a film grows, even where the methods agree. A rule that we built on such steps called 22 of 50 published cases of selective deposition rightly (44%), where always saying “no selectivity” gets 25."], "binding": {"value": {"quantity": "adsorption energy, which is negative where it binds. With its sign turned it's the barrier to desorption, if none lies in the way of adsorption", "eV": {"r²SCAN+rVV10": -1.35, "optB88-vdW": -1.0, "rev-vdW-DF2": -1.01, "RPBE": 0.82}}, "relaxed_poses_above_the_lowest_in_r²SCAN+rVV10_eV": "0.00, 0.14, 0.19, 0.19, 0.20, 0.48. These are the relaxations' own energies, before any search for a lower magnetic state.", "held_by": "4 bonds between its C and the face's Co and 2 bonds between its O and the face's Co", "shortest_distances_Å": {"its C to the face's Co": 1.98, "its O to the face's Co": 2.07}, "its_most_stretched_bond": "C–O, by 9%", "states": {"the surface alone": {"bonded_neighbours_Å": {"Co49": "9 Co at 2.39 to 2.46", "Co50": "9 Co at 2.39 to 2.46"}, "bader_charges_e": {"Co49": -0.02, "Co50": -0.02}, "moments_muB": {"cell": 114.57, "Co49": 1.8, "Co50": 1.8}, "work_function_eV": 5.11, "d_band_centres_from_the_fermi_level_eV": {"Co49": -1.72, "Co50": -1.72}, "cell's_moment_by_method_muB": {"r²SCAN+rVV10": 114.6, "rev-vdW-DF2": 106.6, "optB88-vdW": 106.2, "RPBE": 107.5}, "dipole_e_Å": 0.02}, "the free molecule": {"bonded_neighbours_Å": {"C66": "O67 1.25, C68 1.43, C65 1.50", "O67": "C66 1.25", "C69": "O71 1.32, C68 1.37, C70 1.49"}, "bader_charges_e": {"C66": 0.92, "O67": -1.2, "C69": 0.67}, "homo_lumo_gap_eV": {"r²SCAN+rVV10": 4.08}}, "the bound molecule": {"bonded_neighbours_Å": {"Co49": "C69 2.04, C68 2.20, 9 Co at 2.43 to 2.54", "Co50": "C66 1.98, C68 2.31, 9 Co at 2.43 to 2.56", "C66": "O67 1.36, C68 1.45, C65 1.49, Co50 1.98", "O67": "C66 1.36, Co54 2.07, Co55 2.12", "C69": "O71 1.38, C68 1.46, C70 1.50, Co49 2.04"}, "bader_charges_e": {"Co49": 0.07, "Co50": 0.15, "C66": 0.49, "O67": -1.16, "C69": 0.46, "sum over the atoms from the gas": -0.74}, "moments_muB": {"cell": 114.27, "Co49": 1.4, "Co50": 1.56, "C66": -0.09, "O67": 0.08, "C69": -0.12}, "work_function_eV": 4.01, "dipole_e_Å": 0.54}}, "vibrations": {"method": "r²SCAN+rVV10, harmonic, with imaginary wavenumbers written as negative", "moving_atoms": "C5H8O2", "zero_point_energy_less_the_reactants_eV": -0.03, "wavenumbers_per_cm": [3605, 3106, 3082, 3055, 3053, 3019, 2983, 2977, 1470, 1463, 1447, 1440, 1405, 1386, 1379, 1335, 1243, 1238, 1156, 1091, 1029, 1020, 1005, 960, 910, 841, 789, 625, 572, 516, 459, 442, 383, 360, 286, 271, 256, 233, 226, 188, 179, 151, 95, 85, 60]}, "positions_Å": "Co49 1.23 0.67 12.16; Co50 -0.05 2.83 12.07; Co54 2.51 2.86 12.01; Co55 1.24 5.02 12.08; C65 -0.59 3.70 14.98; C66 0.28 2.95 14.02; O67 1.41 3.57 13.61; C68 0.26 1.50 13.94; C69 1.44 0.66 14.18; C70 1.22 -0.66 14.88; O71 2.60 1.23 14.68; H72 -1.58 3.25 15.04; H73 -0.68 4.74 14.68; H74 -0.13 3.67 15.98; H75 -0.68 1.05 14.27; H76 1.15 -0.48 15.96; H77 0.30 -1.14 14.54; H78 2.06 -1.33 14.70; H79 2.65 2.15 14.39"}, "reactions": [{"sort": "scission of one of its C–H bonds", "equation": "Hacac → C₅H₇O₂* + H*, by C–H scission", "reacting_bonds": {"where_the_path's_search_began": "at a C bonded to one C and three H, with the molecule's H brought to a Co atom bonded to nine Co, and its C to a Co atom bonded to nine Co", "bonds_to_break": ["C65–H72"], "pairs_that_the_search_drew_together": ["H72–Co52", "C65–Co64"]}, "outcome": "One saddle was found on the path. The product has a lower form, which a learned potential found and DFT relaxed, and the way to it wasn't calculated. The reaction energy is that form's.", "values": [{"quantity": "barrier, from the bound molecule to the highest saddle", "eV": {"r²SCAN+rVV10": 0.52, "optB88-vdW": 0.42, "rev-vdW-DF2": 0.34, "RPBE": 0.55}, "agreement": "The slab's 3 methods with dispersion span 0.18 eV, or 35% of r²SCAN+rVV10's value."}, {"quantity": "energy of the highest saddle, from the reactants apart", "eV": {"r²SCAN+rVV10": -0.83, "optB88-vdW": -0.59, "rev-vdW-DF2": -0.67, "RPBE": 1.37}}, {"quantity": "reaction energy with all the products on the surface, from the reactants apart", "eV": {"r²SCAN+rVV10": -1.69, "optB88-vdW": -1.22, "rev-vdW-DF2": -1.27, "RPBE": 0.62}}], "notes": ["Where two minima follow each other on the path, the saddle between them wasn't located. They can differ in conformation or in bonding.", "In the potential, 1 of the 29 paths that were found reached the product with no saddle."], "states": [{"state": "the path's start", "is": "a minimum", "energy_eV": -1.08, "lengths_Å": {"C65–H72": 1.1, "H72–Co52": 3.31, "C65–Co64": 3.11}, "other_bonds_since_the_reactants": "Co49–C66, Co49–C68, Co50–O71, Co54–C68, Co54–C69 and Co61–O67 formed"}, {"state": "intermediate 1", "is": "a minimum", "energy_eV": -1.16, "lengths_Å": {"C65–H72": 1.09, "H72–Co52": 5.0, "C65–Co64": 3.19}, "bonded_neighbours_Å": {"Co52": "9 Co at 2.38 to 2.47", "Co64": "9 Co at 2.35 to 2.50", "C65": "H74 1.09, H72 1.09, H73 1.10, C66 1.50", "H72": "C65 1.09"}, "bader_charges_e": {"Co52": -0.02, "Co64": 0.0, "C65": 0.01, "H72": 0.04, "sum over the atoms from the gas": -0.55}, "moments_muB": {"cell": 114.53, "Co52": 1.82, "Co64": 1.82, "C65": 0.0, "H72": 0.0}, "work_function_eV": 3.82, "dipole_e_Å": 0.62, "other_bonds_since_the_reactants": "Co49–C68, Co49–C69, Co50–O71 and Co61–O67 formed"}, {"state": "the saddle", "is": "a saddle", "energy_eV": -0.83, "lengths_Å": {"C65–H72": 1.49, "H72–Co52": 3.16, "C65–Co64": 2.19}, "imaginary_wavenumber_per_cm": 882, "bonded_neighbours_Å": {"Co52": "9 Co at 2.37 to 2.51", "Co64": "H72 1.61, C65 2.19, C66 2.26, 9 Co at 2.46 to 2.55", "C65": "H73 1.09, H74 1.09, C66 1.44, Co64 2.19", "H72": "Co64 1.61"}, "bader_charges_e": {"Co52": 0.0, "Co64": 0.1, "C65": -0.13, "H72": -0.12, "sum over the atoms from the gas": -0.83}, "moments_muB": {"cell": 114.33, "Co52": 1.85, "Co64": 1.41, "C65": -0.02, "H72": -0.02}, "work_function_eV": 3.89, "dipole_e_Å": 0.59, "other_bonds_since_the_reactants": "Co49–C68, Co49–C69, Co50–O71, Co61–O67 and Co64–C66 formed"}, {"state": "the path's end", "is": "a minimum", "energy_eV": -1.14, "lengths_Å": {"C65–H72": 2.28, "H72–Co52": 3.14, "C65–Co64": 2.15}, "bonded_neighbours_Å": {"Co52": "9 Co at 2.35 to 2.51", "Co64": "H72 1.77, C65 2.15, 9 Co at 2.45 to 2.58", "C65": "H74 1.08, H73 1.08, C66 1.40, Co64 2.15", "H72": "Co63 1.67, Co59 1.69, Co64 1.77"}, "bader_charges_e": {"Co52": -0.01, "Co64": 0.2, "C65": -0.15, "H72": -0.32, "sum over the atoms from the gas": -0.98}, "moments_muB": {"cell": 114.77, "Co52": 1.85, "Co64": 1.67, "C65": -0.02, "H72": -0.01}, "work_function_eV": 3.99, "dipole_e_Å": 0.54, "other_bonds_since_the_reactants": "Co49–C68, Co50–O71, Co59–H72, Co61–O67, Co63–H72 and Co64–H72 formed"}, {"state": "the settled product", "bonded_neighbours_Å": {"Co52": "9 Co at 2.35 to 2.50", "Co64": "C66 2.02, C65 2.13, 9 Co at 2.37 to 2.60", "C65": "H74 1.09, H73 1.11, C66 1.44, Co64 2.13, Co59 2.31", "H72": "Co62 1.73, Co63 1.74, Co51 1.74"}, "bader_charges_e": {"Co52": 0.01, "Co64": 0.12, "C65": -0.29, "H72": -0.36}, "moments_muB": {"cell": 114.95, "Co52": 1.85, "Co64": 1.54, "C65": 0.01, "H72": -0.01}, "work_function_eV": 3.97, "dipole_e_Å": 0.55}], "vibrations_at_its_top": {"method": "r²SCAN+rVV10, harmonic, with imaginary wavenumbers written as negative", "moving_atoms": "C5H8O2", "zero_point_energy_less_the_reactants_eV": -0.17, "wavenumbers_per_cm": [3170, 3146, 3109, 3081, 3025, 2969, 2666, 1550, 1546, 1469, 1454, 1435, 1432, 1388, 1330, 1276, 1238, 1133, 1081, 1057, 1033, 1020, 1004, 904, 896, 845, 806, 649, 608, 493, 488, 470, 390, 379, 333, 330, 255, 248, 236, 193, 133, 123, 93, 68, -881]}, "positions_Å": {"the saddle": "Co49 -3.61 9.26 12.15; Co50 -4.94 11.43 12.09; Co52 -2.44 7.10 11.97; Co61 -6.24 9.22 12.07; Co64 -4.93 7.08 12.18; C65 -5.17 6.83 14.34; C66 -5.07 8.25 14.11; O67 -6.17 9.01 14.06; C68 -3.79 8.91 14.21; C69 -3.66 10.31 14.17; C70 -2.49 11.00 14.81; O71 -4.81 11.09 14.19; H72 -5.05 5.86 13.23; H73 -6.15 6.52 14.70; H74 -4.34 6.39 14.88; H75 -2.94 8.33 14.56; H76 -2.75 11.19 15.86; H77 -1.59 10.40 14.76; H78 -2.29 11.98 14.35; H79 -5.57 10.41 14.25", "the settled product": "Co51 -1.22 4.98 12.01; Co52 -2.41 7.12 11.93; Co59 -6.15 4.99 12.05; Co60 -7.46 7.15 12.11; Co61 -6.21 9.28 12.02; Co62 -2.47 2.85 12.00; Co63 -3.67 4.97 12.06; Co64 -4.86 7.06 11.98; C65 -5.10 6.03 13.82; C66 -5.20 7.47 13.93; O67 -6.39 8.05 13.70; C68 -4.08 8.29 14.36; C69 -4.19 9.59 14.83; C70 -3.04 10.36 15.36; O71 -5.35 10.23 14.96; H72 -2.43 4.24 13.03; H73 -6.04 5.51 14.07; H74 -4.24 5.58 14.31; H75 -3.13 7.80 14.50; H76 -3.15 10.48 16.45; H77 -2.09 9.86 15.15; H78 -3.02 11.36 14.92; H79 -6.06 9.66 14.61"}}, {"sort": "scission of its O–H bond", "equation": "Hacac → acac* + H*, by O–H scission", "reacting_bonds": {"where_the_path's_search_began": "over one Co atom", "bonds_to_break": ["O71–H79"], "pairs_that_the_search_drew_together": ["H79–Co53", "O71–Co53"]}, "outcome": "One saddle was found on the path.", "values": [{"quantity": "barrier, from the bound molecule to the highest saddle", "eV": {"r²SCAN+rVV10": 0.73, "optB88-vdW": 0.68, "rev-vdW-DF2": 0.65, "RPBE": 0.76}, "agreement": "The slab's 3 methods with dispersion span 0.08 eV, or 11% of r²SCAN+rVV10's value."}, {"quantity": "energy of the highest saddle, from the reactants apart", "eV": {"r²SCAN+rVV10": -0.62, "optB88-vdW": -0.32, "rev-vdW-DF2": -0.36, "RPBE": 1.58}}, {"quantity": "reaction energy with all the products on the surface, from the reactants apart", "eV": {"r²SCAN+rVV10": -2.25, "optB88-vdW": -1.44, "rev-vdW-DF2": -1.45, "RPBE": 0.54}}], "states": [{"state": "the saddle", "is": "a saddle", "energy_eV": -0.62, "lengths_Å": {"O71–H79": 1.36, "H79–Co53": 1.79, "O71–Co53": 2.18}, "imaginary_wavenumber_per_cm": 1309, "bonded_neighbours_Å": {"Co53": "H79 1.79, O71 2.18, 9 Co at 2.44 to 2.50", "O71": "C69 1.35, Co53 2.18", "H79": "Co53 1.79, Co54 1.81"}, "bader_charges_e": {"Co53": 0.17, "O71": -1.08, "H79": 0.1, "sum over the atoms from the gas": -0.98}, "moments_muB": {"cell": 114.27, "Co53": 1.73, "O71": -0.09, "H79": -0.03}, "work_function_eV": 4.03, "dipole_e_Å": 0.53, "other_bonds_since_the_reactants": "Co49–C68, Co49–C69, Co50–C66, Co50–O67, Co54–O67, Co54–H79 and Co55–O67 formed"}, {"state": "the path's end", "is": "a minimum", "energy_eV": -2.25, "lengths_Å": {"O71–H79": 2.56, "H79–Co53": 1.81, "O71–Co53": 2.05}, "bonded_neighbours_Å": {"Co53": "H79 1.81, O71 2.05, 9 Co at 2.41 to 2.56", "O71": "C69 1.34, Co53 2.05, Co54 2.08, Co49 2.21", "H79": "Co57 1.69, Co58 1.75, Co53 1.81"}, "bader_charges_e": {"Co53": 0.28, "O71": -1.16, "H79": -0.36, "sum over the atoms from the gas": -1.5}, "moments_muB": {"cell": 115.11, "Co53": 1.86, "O71": 0.08, "H79": 0.0}, "work_function_eV": 3.81, "dipole_e_Å": 0.63, "other_bonds_since_the_reactants": "Co49–C69, Co49–O71, Co50–C66, Co50–C68, Co54–O67, Co54–O71, Co55–O67, Co57–H79 and 1 more formed"}]}], "rates": {"about": "Rates are by transition-state theory, from each named method's energies on r²SCAN+rVV10's structures, with a value for each temperature. The spread is the range of the methods' logarithms. rev-vdW-DF2 and optB88-vdW are close kin, so their agreement shows little. Gases are ideal, with their translation, rigid rotation, symmetry number and spin. Calculated vibrations are r²SCAN+rVV10's harmonic ones, of the whole molecule and of the surface's light atoms that it engages. A small imaginary one counts as real, and any under 50 cm⁻¹ is raised to that. Estimated vibrations come from a rule of ours, which turns a gas's rigid motions into soft vibrations and is fitted to calculated ones, so their prefactors are only typical ones. On 919 calculated states, most of them outside that fit, it misses the free energy's thermal part by 12% on average (about 13-fold in a rate at 280 °C), and by far more with bulky ligands, so it's shifted to match a like calculated state where there is one. Every site is taken to cover 0.2 nm², to match the calculated one, to ignore its neighbours and to trap each molecule that strikes it while it's empty. Desorption follows from that by detailed balance. “At once” marks a constant over kT/h, about 10¹³ s⁻¹, where this theory fails and no spread is given. A reaction's rate is how fast an unreacted site is converted for good, if that were its only reaction. A product can fall back until its by-product leaves, or until a further step uses it up, which is assumed to take a second. Only the time that a site spends unreacted is counted, so a rate can exceed that step's. An H atom that splits off an arriving molecule on a metal is assumed not to return. The rate includes the wait for a molecule, so it can't exceed the collisions, and methods that all reach that limit may still differ on the barrier. Tunnelling, other conformers and a weakly bound molecule's free gliding are left out, so the spread isn't the whole error. These are single steps on an ideal face, and not rates of growth.", "celsius": [150, 250, 350, 450], "gas_pressure_Pa": 10, "log10_collisions_with_a_site_per_second": [4.4, 4.4, 4.3, 4.3], "the_whole_molecule": {"vibrations": "calculated", "entropy_of_adsorption_J_per_mol_K_at_250_C_and_1_bar": -207, "desorption": {"log10_prefactor_per_second_at_250_C": 19.0, "arrhenius_activation_energy_eV_at_250_C": {"r²SCAN+rVV10": 1.31, "rev-vdW-DF2": 0.96, "optB88-vdW": 0.96}, "log10_rate_constant_per_second": {"r²SCAN+rVV10": [3.4, 6.4, 8.4, 9.8], "rev-vdW-DF2": [7.5, 9.7, 11.2, 12.2], "optB88-vdW": [7.6, 9.8, 11.2, 12.2], "spread": [4.2, 3.4, 2.8, 2.4]}}, "log10_share_of_sites_taken_if_it_did_not_react": {"r²SCAN+rVV10": [0.0, -2.0, -4.1, -5.5], "rev-vdW-DF2": [-3.0, -5.3, -6.8, -7.9], "optB88-vdW": [-3.1, -5.4, -6.9, -8.0], "spread": [3.1, 3.4, 2.8, 2.5]}}, "reactions": [{"equation": "Hacac → C₅H₇O₂* + H*, by C–H scission", "note": "By r²SCAN+rVV10 at 250 °C its H could return within a second, so its rate holds only if that H is carried off.", "vibrations": "calculated", "over_its_transition_state_from_the_bound_molecule": {"log10_prefactor_per_second_at_250_C": 12.4, "arrhenius_activation_energy_eV_at_250_C": {"r²SCAN+rVV10": 0.38, "rev-vdW-DF2": 0.2, "optB88-vdW": 0.28}, "log10_rate_constant_per_second": {"r²SCAN+rVV10": [7.8, 8.7, 9.3, 9.7], "rev-vdW-DF2": [10.0, 10.4, 10.8, 11.0], "optB88-vdW": [9.1, 9.7, 10.1, 10.4], "spread": [2.2, 1.7, 1.5, 1.3]}}, "log10_reverse_rate_constant_per_second": {"r²SCAN+rVV10": [2.5, 4.4, 5.7, 6.6], "rev-vdW-DF2": [5.7, 7.0, 7.8, 8.5], "optB88-vdW": [5.2, 6.6, 7.5, 8.2], "spread": [3.2, 2.6, 2.1, 1.9]}, "log10_chance_that_a_colliding_molecule_reacts_before_it_leaves": {"r²SCAN+rVV10": [0.0, 0.0, -0.1, -0.4], "rev-vdW-DF2": [0.0, -0.1, -0.5, -1.2], "optB88-vdW": [0.0, -0.3, -1.1, -1.8], "spread": [0.0, 0.3, 1.0, 1.4]}, "log10_rate_per_site_per_second_if_it_were_the_only_reaction": {"r²SCAN+rVV10": [4.4, 4.4, 4.3, 3.9], "rev-vdW-DF2": [4.4, 4.3, 3.8, 3.1], "optB88-vdW": [4.4, 4.0, 3.2, 2.5], "spread": [0.0, 0.4, 1.1, 1.4]}}, {"equation": "Hacac → acac* + H*, by O–H scission", "note": "By r²SCAN+rVV10 at 450 °C its H could return within a second, so its rate holds only if that H is carried off.", "vibrations": "calculated and estimated", "over_its_transition_state_from_the_bound_molecule": {"log10_prefactor_per_second_at_250_C": 13.2, "log10_rate_constant_per_second": {"r²SCAN+rVV10": [6.4, 7.7, 8.6, 9.2], "rev-vdW-DF2": [7.3, 8.4, 9.2, 9.8], "optB88-vdW": [7.0, 8.2, 9.0, 9.6], "spread": [0.9, 0.7, 0.6, 0.6]}}, "log10_rate_per_site_per_second_if_it_were_the_only_reaction": {"r²SCAN+rVV10": [4.4, 4.3, 4.1, 3.6], "rev-vdW-DF2": [4.0, 3.1, 2.4, 1.9], "optB88-vdW": [3.7, 2.7, 2.1, 1.6], "spread": [0.7, 1.6, 2.0, 2.0]}}]}, "run_times": ["placing of the adsorbate's starts, by geometry alone: 3 s on 4 vCPUs (Intel Xeon).", "relaxations with a learned potential, and not DFT, 2 runs (79 atoms): 2 to 37 s each on one shared H100.", "anneals by molecular dynamics, and relaxations with a learned potential, and not DFT, 3 runs (79 atoms): 27 to 73 s each on one shared H100.", "search for poses with the learned potential PET-MAD-S 1.6.0 and D3 (79 atoms): 1,218 s on 16 vCPUs (AMD EPYC).", "search for poses with the learned potential PET-OMat-S 1.0.0 and D3 (79 atoms): 714 s on 16 vCPUs (AMD EPYC).", "r²SCAN+rVV10 relaxation in our DFT code, with the learned potential PET-OMat choosing the steps (64 atoms): 380 s on 16 vCPUs (AMD EPYC).", "r²SCAN+rVV10 single point in our DFT code, with a search for lower electronic states, 11 runs (64 to 79 atoms): 351 to 716 s each on 16 vCPUs (AMD EPYC, Intel Xeon).", "r²SCAN+rVV10 relaxation of a molecule in our DFT code, with the learned potential PET-MAD choosing the steps (15 atoms): 41 s on 8 vCPUs (AMD EPYC).", "r²SCAN+rVV10 single point of a molecule in our DFT code, with a search for lower electronic states (15 atoms): 29 s on 8 vCPUs (AMD EPYC).", "r²SCAN+rVV10 relaxation in our DFT code, with the learned potential PET-MAD choosing the steps, 8 runs (79 atoms): 481 to 1,855 s each on 16 vCPUs (AMD EPYC).", "search for the step's paths with the learned potential PET-MAD and D3(BJ), 2 runs (79 atoms): 1,780 to 2,049 s each on 16 vCPUs (AMD EPYC, Intel Xeon).", "r²SCAN+rVV10 search for saddles and their ends in our DFT code, with the learned potential PET-MAD choosing the steps, 2 runs (79 atoms): 6,935 to 45,159 s each on 16 vCPUs (AMD EPYC).", "rev-vdW-DF2 single point in our DFT code, with a search for lower electronic states, 3 runs (64 to 79 atoms): 185 to 356 s each on 16 vCPUs (AMD EPYC, Intel Xeon).", "optB88-vdW single point in our DFT code, with a search for lower electronic states, 3 runs (64 to 79 atoms): 155 to 284 s each on 16 vCPUs (AMD EPYC).", "RPBE single point in our DFT code, with a search for lower electronic states, 3 runs (64 to 79 atoms): 143 to 280 s each on 16 vCPUs (AMD EPYC).", "rev-vdW-DF2 single point of a molecule in our DFT code, with a search for lower electronic states (15 atoms): 19 s on 8 vCPUs (AMD EPYC).", "optB88-vdW single point of a molecule in our DFT code, with a search for lower electronic states (15 atoms): 19 s on 8 vCPUs (AMD EPYC).", "RPBE single point of a molecule in our DFT code, with a search for lower electronic states (15 atoms): 12 s on 8 vCPUs (AMD EPYC).", "rev-vdW-DF2 single points on 3 structures in our DFT code, with a search for lower electronic states, 2 runs (79 atoms): 678 to 986 s each on 16 vCPUs (AMD EPYC).", "optB88-vdW single points on 3 structures in our DFT code, with a search for lower electronic states, 2 runs (79 atoms): 541 to 884 s each on 16 vCPUs (AMD EPYC).", "RPBE single points on 3 structures in our DFT code, with a search for lower electronic states, 2 runs (79 atoms): 521 to 828 s each on 16 vCPUs (AMD EPYC).", "r²SCAN+rVV10 force constants by finite differences in our DFT code, 8 runs (79 atoms): 3,829 to 5,322 s each on 16 vCPUs (AMD EPYC, Intel Xeon).", "r²SCAN+rVV10 force constants by finite differences in our DFT code (15 atoms): 761 s on 8 vCPUs (Intel Xeon)."]}